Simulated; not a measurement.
{"formula": "KGaGe", "space_group": "P-6m2", "property": "band gap", "method": {"name": "HSE06, without phonons or spin–orbit coupling, but for the values that name the coupling", "program": "dft", "known_error": "In our tests on 27 semiconductors to which it gave under 1 eV, HSE06 missed the measured gap by 0.2 eV on average."}, "notes": ["In our tests on 16 gaps under 4 eV, HSE06 with the coupling was 0.2 eV narrower than measured on average, and it can be 1 eV narrower in an ionic crystal."], "values": {"band_gap_eV": 0.48, "gap_type": "indirect", "valence_top_at": "K", "conduction_bottom_at": "H", "least_direct_gap_eV": 0.96, "least_direct_gap_at": "Γ", "band_gap_with_spin_orbit_eV": 0.39}, "structure": {"cell": {"a": 4.215, "c": 5.45}, "sites": [["K", "1a", 0, 0, 0], ["Ga", "1d", "1/3", "2/3", 0.5], ["Ge", "1f", "2/3", "1/3", 0.5]], "relaxed_in": "r²SCAN", "starting_structure": "a calculated one from the Alexandria database"}, "ground_state": {"method": "r²SCAN", "program": "dft", "energy_above_hull_meV_per_atom": 0, "band_gap_eV": 0.32, "magnetic_order": "none"}, "notes_on_the_results": {"notes": ["The gap with spin–orbit coupling is HSE06's, less the 0.09 eV that the coupling takes from the gap in r²SCAN on this structure."]}, "run_times": {"this_property": ["HSE06 single point with band energies (3 atoms, 245 k-points, bands at 6 k-points): 19 s on 16 vCPUs (Intel Xeon).", "r²SCAN+SOC single point with band energies (3 atoms, 245 k-points, with a search for the band edges over many further k-points): 15 s on 4 vCPUs (Intel Xeon).", "Together these used 6.1 vCPU-minutes.", "Of these, the runs added for a study of the band edges with spin–orbit coupling (methods run: r²SCAN+SOC) used 60 vCPU-seconds.", "A calculation may also rest on runs that weren't added for it."]}}